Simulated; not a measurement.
{"stack_from_the_bottom_up": "Cu(110) | Rh(110)", "subject": "The electrical resistance and the adhesion of a clean, sharp join of two conductors, as at the floor of a via in a chip's wiring.", "series": ["Sharp joins of Cu and Rh (what changes is their faces or their orientation, and with those the strains of the match)"], "method": {"structure": "Plane-wave PAW r²SCAN in our DFT code, at 0 K, with a smooth cutoff centred on 450 eV and no spin–orbit coupling. The slab has 134 atoms and 82 Å², with vacuum beyond it and a dipole correction. Its crystals share one plane lattice, at which each bulk was relaxed along the normal. Each lead's outer planes keep that bulk's spacing, and the upper ones move as one block. The rest was relaxed with 12 k-points in the plane and 0.2 eV of Gaussian smearing, with spin. The candidate forms were ranked without spin, and only the lowest few were tried with it.", "search": "The learned potentials PET-MAD-XS and PET-MAD proposed forms, in 360 relaxations and short anneals. Those varied each crystal's translation and twin, and the number of each lead's atoms at its face (by whole formula units), which come from or go to its bulk. 2 of 2 independent searches ended within 0.01 J/m² of PET-MAD's lowest. r²SCAN relaxed 6 forms, and the lowest is given, whose start PET-MAD had put 0.08 J/m² over its own. The potentials' search kept only forms whose leads stayed within 0.8 Å of their sites beneath their outermost atoms. This one went beyond that as r²SCAN relaxed it, so forms of its sort weren't searched, and a lower one may exist. Nor do the quoted tests of the relaxed depth cover such a form. The faces, their terminations and orientation, and the repeat were chosen, and not searched. The interfaces were kept sharp, so mixing and reaction weren't tried.", "resistance": "Landauer transmission at zero bias between two semi-infinite perfect crystals, from plane-wave PAW DFT in our DFT code, in r²SCAN, PBEsol and LAK (the meta-GGA of Lebeda, Aschebrock and Kümmel), all on one structure. The junction's potential comes from a slab of 279 atoms, with about 15 Å or more of each crystal, k-points that span 38 Å or more, a Gaussian smearing of 0.1 eV and no search for lower electronic states. Each crystal's potential comes from a bulk run of its own. The plane waves fade out smoothly around 450 eV in r²SCAN, 360 eV in PBEsol and 570 eV in LAK. The conductance per area, G, is averaged over the electrons' energies at 300 K, with the atoms at rest, and is summed over 62 inequivalent k-points in r²SCAN, on a fixed mesh of 12×10. With G₁ and G₂ the perfect crystals' ballistic conductances, the specific resistance is 1/G − (1/G₁ + 1/G₂)/2, a formula that takes the arriving electrons' directions to be randomised. 1 fΩ m² is 10⁻¹⁵ Ω m².", "adhesion": "The work of adhesion parts two materials. A bare lead is left with a perfect, pure face, for which any atoms come from or go to its bulk. The lower Cu was also relaxed bare from its form in the stack, which ended 0.15 J/m² (4.5% of the work) over that face. Each half keeps the stack's plane lattice, and was shaken and relaxed by r²SCAN, with no search for reconstructions. The energies are single points with 20 k-points and 0.15 eV of smearing, extrapolated to none, each with a search for lower electronic states, which tries other magnetic orders in r²SCAN only. PBEsol and RPBE use r²SCAN's structures, scaled evenly to their own mean volume of the two leads."}, "checks_and_errors": {"resistance": "This method missed its lab check. On sharp joins of 27 pairs of elemental metals, the main method differed from the resistances measured in cold, mostly sputtered multilayers by a factor of 1.8 on average, with 16 too high, and several off by over threefold. A magnet counted by a quarter of the sum of its two spins' resistances. Without the 4 pairs that mix most in those samples the mean factor was 1.6. Where two pairs' measurements differ by over 75%, it ordered them rightly 83% of the time. Through a layer of h-BN it was many orders of magnitude under the one measurement, whose transferred sheet may not have been in clean contact. We found no usable measurement for a conducting liner, a residue or a compound's join. As a second code, SIESTA with TBtrans repeated 88 of our smaller junctions in PBEsol, on the same structures and by the same formula. Of those, 53 had a liner or residue, and 81 were drawn at random. It gave no result on 2 more. It hadn't finished 2 more. Our DFT code's whole resistance differed from SIESTA's by a median 1.9%, and by at most 17%.", "adhesion": "Works of adhesion missed our lab check, on 12 similar pairs, nearly all with Cu. Clean cells at 0 K differed from the measurements, most of which were made hot, by 99% of their size on average (10 too high).", "our_tests_of_these_stacks": "In 12 stacks, longer leads with refined k-points moved the resistance by under 4%, but by 9% through graphene. In eight, denser k-points moved the work by under 1%. Relaxing 4 Å more of each lead moved the work by up to 3%, and the resistance by up to 4% in six joins and by 5, 9 and 21% through three crystalline films. In 12 joins drawn at random, a search of twice the effort from another seed found a form over 0.01 J/m² lower once, by 0.02 J/m². Another orientation can change both values far more.", "limits": "A real join is often rough, mixed or contaminated. A small repeat has no widely spaced misfit dislocations, and fixes the crystals' orientation and strain."}, "layers_in_r²SCAN": {"lower Cu": {"crystal": "fcc", "surface_cells": 9, "principal_strains_in_the_plane_percent": [0.1, 0.1], "strain_along_the_normal_percent": -0.1}, "upper Rh": {"crystal": "fcc", "surface_cells": 8, "principal_strains_in_the_plane_percent": [-0.1, -0.1], "strain_along_the_normal_percent": 0.1, "least_angle_between_its_closest_rows_and_those_of_the_crystal_below_deg": 19}, "atoms_added_to_the_lower_and_the_upper_lead's_perfect_face": [-2, 0]}, "resistance": {"by_method": {"r²SCAN": {"specific_resistance_fOhm_m2": 0.663, "conductance_per_fOhm_m2": 0.7674, "perfect_crystal's_ballistic_conductance_per_fOhm_m2": {"lower Cu": 1.18, "upper Rh": 2.33}, "percent_of_channels_reflected": {"lower Cu": 34.7, "upper Rh": 67.1}, "percent_that_must_reflect_for_want_of_a_channel_at_the_same_wavevector_of_this_cell": {"lower Cu": 0.0, "upper Rh": 50.0}, "change_in_the_resistance_on_every_other_k_point_percent": -1.2}, "PBEsol": {"specific_resistance_fOhm_m2": 0.67, "conductance_per_fOhm_m2": 0.7623, "perfect_crystal's_ballistic_conductance_per_fOhm_m2": {"lower Cu": 1.18, "upper Rh": 2.31}, "percent_of_channels_reflected": {"lower Cu": 35.2, "upper Rh": 67.0}, "percent_that_must_reflect_for_want_of_a_channel_at_the_same_wavevector_of_this_cell": {"lower Cu": 0.0, "upper Rh": 49.0}, "change_in_the_resistance_on_every_other_k_point_percent": 0.9}, "LAK": {"specific_resistance_fOhm_m2": 0.661, "conductance_per_fOhm_m2": 0.769, "perfect_crystal's_ballistic_conductance_per_fOhm_m2": {"lower Cu": 1.17, "upper Rh": 2.35}, "percent_of_channels_reflected": {"lower Cu": 34.3, "upper Rh": 67.3}, "percent_that_must_reflect_for_want_of_a_channel_at_the_same_wavevector_of_this_cell": {"lower Cu": 0.0, "upper Rh": 50.0}, "change_in_the_resistance_on_every_other_k_point_percent": -0.8}}, "range_across_methods_as_percent_of_their_mean": 1.5, "what_it_adds_to_a_via_of_10_by_10_nm_in_r²SCAN_ohm": 6.63, "specific_resistance_if_the_join_scattered_every_electron_at_random_from_r²SCAN's_leads_fOhm_m2": 0.64}, "adhesion": {"lower Cu | upper Rh": {"work_of_adhesion_J_m2": {"r²SCAN": 3.25, "PBEsol": 3.52, "RPBE": 2.47}, "work_functions_of_the_parted_faces_in_r²SCAN_eV": {"lower half": 4.46, "upper half": 4.49}}}, "other_low_forms": [{"r²SCAN_energy_over_the_given_form_J_m2": 0.064, "PBEsol_single_point_energy_over_the_given_form_J_m2": 0.071, "RPBE_single_point_energy_over_the_given_form_J_m2": 0.057, "atoms_added_to_the_lower_and_the_upper_lead's_perfect_face": [0, 0], "r²SCAN_specific_resistance_fOhm_m2": 0.66, "notes": ["It's the lowest relaxed form whose leads are whole, and rebuilt ones that aren't listed may lie under it."]}], "bonds_and_charges_in_r²SCAN": {"lower Cu | upper Rh": {"spacing_of_the_two_first_layers_A": 1.31, "their_ranges_of_heights_A": [0.14, 0.19], "pairs_of_the_two_materials": {"Cu-Rh": {"shortest_A": 2.41, "within_3.29_A": {"per_nm2": 58.9, "mean_A": 2.65}}}, "atoms_at_the_interface": {"lower Cu": {"Cu": {"atoms": 8, "mean_bader_charge_e": 0.11, "mean_hirshfeld_moment_muB": 0.0}}, "upper Rh": {"Rh": {"atoms": 8, "mean_bader_charge_e": -0.14, "mean_hirshfeld_moment_muB": -0.05}}}}, "the leads' deeper relaxed planes": {"lower Cu": {"Cu": {"atoms": 35, "mean_bader_charge_e": 0.01, "mean_hirshfeld_moment_muB": 0.0}}, "upper Rh": {"Rh": {"atoms": 32, "mean_bader_charge_e": 0.0, "mean_hirshfeld_moment_muB": -0.02}}}, "net_bader_charge_e_per_nm2": {"lower Cu": 1.4, "upper Rh": -1.4}}, "notes": ["The lower Cu is partly rebuilt. In each repeat 9 Cu sites, up to 2.5 Å beneath its perfect face, have no such atom within 0.8 Å. The nearest Cu to the worst of them is 1.38 Å away, and 0.3 Å deeper.", "r²SCAN found moments of up to 0.9 μB in the stack and 0.9 μB in the upper half, counting the slab's far faces. The other methods' single points lost them, so those moments may be an artefact of r²SCAN."], "structure": {"about": "The relaxed slab. Its first 27 atoms and its next 24 are perfect crystal, which the lower and the upper lead continue.", "cell_A": [[7.5932, 0.0, 0.0], [0.0, 10.7384, 0.0], [0.0, 0.0, 33.0]], "atoms_A": [["Cu", 0.0, 0.0, 9.026], ["Cu", 3.375, 9.545, 9.026], ["Cu", 6.749, 8.352, 9.026], ["Cu", 2.531, 7.159, 9.026], ["Cu", 5.906, 5.966, 9.026], ["Cu", 1.687, 4.773, 9.026], ["Cu", 5.062, 3.579, 9.026], ["Cu", 0.844, 2.386, 9.026], ["Cu", 4.218, 1.193, 9.026], ["Cu", 6.328, 1.79, 7.763], ["Cu", 2.109, 0.597, 7.763], ["Cu", 5.484, 10.142, 7.763], ["Cu", 1.266, 8.949, 7.763], ["Cu", 4.64, 7.755, 7.763], ["Cu", 0.422, 6.562, 7.763], ["Cu", 3.797, 5.369, 7.763], ["Cu", 7.171, 4.176, 7.763], ["Cu", 2.953, 2.983, 7.763], ["Cu", 5.062, 3.579, 6.5], ["Cu", 0.844, 2.386, 6.5], ["Cu", 4.218, 1.193, 6.5], ["Cu", 0.0, 0.0, 6.5], ["Cu", 3.375, 9.545, 6.5], ["Cu", 6.749, 8.352, 6.5], ["Cu", 2.531, 7.159, 6.5], ["Cu", 5.906, 5.966, 6.5], ["Cu", 1.687, 4.773, 6.5], ["Rh", 2.717, 7.751, 23.371], ["Rh", 6.514, 7.751, 23.371], ["Rh", 2.717, 5.066, 23.371], ["Rh", 6.514, 5.066, 23.371], ["Rh", 2.717, 2.381, 23.371], ["Rh", 6.514, 2.381, 23.371], ["Rh", 2.717, 10.435, 23.371], ["Rh", 6.514, 10.435, 23.371], ["Rh", 4.615, 6.408, 24.715], ["Rh", 0.819, 6.408, 24.715], ["Rh", 4.615, 3.724, 24.715], ["Rh", 0.819, 3.724, 24.715], ["Rh", 4.615, 1.039, 24.715], ["Rh", 0.819, 1.039, 24.715], ["Rh", 4.615, 9.093, 24.715], ["Rh", 0.819, 9.093, 24.715], ["Rh", 6.514, 5.066, 26.06], ["Rh", 2.717, 5.066, 26.06], ["Rh", 6.514, 2.381, 26.06], ["Rh", 2.717, 2.381, 26.06], ["Rh", 6.514, 10.435, 26.06], ["Rh", 2.717, 10.435, 26.06], ["Rh", 6.514, 7.751, 26.06], ["Rh", 2.717, 7.751, 26.06], ["Cu", 4.822, 3.68, 14.144], ["Cu", 1.032, 3.642, 14.147], ["Cu", 4.442, 1.103, 14.147], ["Cu", 0.613, 1.097, 14.148], ["Cu", 4.429, 9.25, 14.369], ["Cu", 0.118, 9.272, 13.836], ["Cu", 4.799, 6.277, 14.375], ["Cu", 6.961, 6.869, 13.347], ["Cu", 2.851, 4.955, 15.353], ["Cu", 3.585, 5.241, 12.7], ["Cu", 6.874, 4.418, 12.854], ["Cu", 2.943, 2.819, 12.869], ["Cu", 6.328, 1.967, 12.868], ["Cu", 2.4, 0.37, 12.861], ["Cu", 5.696, 10.272, 12.715], ["Cu", 2.289, 8.64, 13.318], ["Cu", 4.643, 7.764, 12.578], ["Cu", 1.553, 6.226, 13.806], ["Cu", 2.469, 7.097, 11.514], ["Cu", 5.779, 5.967, 11.443], ["Cu", 1.501, 4.751, 11.675], ["Cu", 4.991, 3.57, 11.532], ["Cu", 0.842, 2.382, 11.717], ["Cu", 4.287, 1.206, 11.537], ["Cu", 0.186, 0.013, 11.682], ["Cu", 3.5, 9.555, 11.447], ["Cu", 6.822, 8.41, 11.526], ["Cu", 1.302, 8.96, 10.328], ["Cu", 4.64, 7.758, 10.189], ["Cu", 0.387, 6.55, 10.327], ["Cu", 3.725, 5.346, 10.247], ["Cu", 7.146, 4.146, 10.312], ["Cu", 2.898, 2.996, 10.328], ["Cu", 6.382, 1.775, 10.328], ["Cu", 2.132, 0.627, 10.313], ["Cu", 5.559, 10.163, 10.255], ["Rh", 0.845, 3.725, 16.679], ["Rh", 4.652, 3.719, 16.683], ["Rh", 0.795, 1.041, 16.681], ["Rh", 4.58, 1.043, 16.685], ["Rh", 0.796, 9.09, 16.588], ["Rh", 4.589, 9.102, 16.772], ["Rh", 0.843, 6.414, 16.582], ["Rh", 4.638, 6.401, 16.773], ["Rh", 2.714, 2.386, 17.991], ["Rh", 6.517, 2.379, 17.991], ["Rh", 2.692, 10.441, 17.983], ["Rh", 6.514, 10.436, 17.987], ["Rh", 2.707, 7.753, 18.01], ["Rh", 6.523, 7.749, 18.012], ["Rh", 2.716, 5.066, 17.985], ["Rh", 6.538, 5.062, 17.98], ["Rh", 4.613, 1.04, 19.348], ["Rh", 0.817, 1.041, 19.352], ["Rh", 4.614, 9.097, 19.38], ["Rh", 0.817, 9.095, 19.32], ["Rh", 4.616, 6.406, 19.38], ["Rh", 0.821, 6.407, 19.318], ["Rh", 4.618, 3.724, 19.347], ["Rh", 0.82, 3.723, 19.351], ["Rh", 6.515, 10.436, 20.71], ["Rh", 2.717, 10.436, 20.709], ["Rh", 6.519, 7.751, 20.715], ["Rh", 2.712, 7.751, 20.715], ["Rh", 6.514, 5.065, 20.709], ["Rh", 2.716, 5.066, 20.709], ["Rh", 6.51, 2.381, 20.71], ["Rh", 2.721, 2.382, 20.71], ["Rh", 0.819, 9.094, 22.004], ["Rh", 4.616, 9.094, 22.023], ["Rh", 0.818, 6.407, 22.003], ["Rh", 4.615, 6.408, 22.023], ["Rh", 0.819, 3.723, 22.011], ["Rh", 4.615, 3.724, 22.014], ["Rh", 0.819, 1.041, 22.011], ["Rh", 4.616, 1.04, 22.014], ["Cu", 6.384, 10.544, 15.361], ["Cu", 2.563, 10.462, 15.307], ["Cu", 6.438, 7.842, 15.448], ["Cu", 2.787, 7.674, 15.439], ["Cu", 6.669, 5.044, 15.305], ["Cu", 6.523, 2.41, 15.372], ["Cu", 2.716, 2.348, 15.369]]}, "run_times": ["r²SCAN relaxation of a bulk crystal, in our DFT code, 2 runs (1 atoms): 7 to 9 s each on 8 vCPUs (AMD EPYC).", "r²SCAN relaxation of the bulk crystals on their common plane lattice, in our DFT code (1 atoms): 115 s on 8 vCPUs (AMD EPYC).", "search for the stack's forms with the learned potentials PET-MAD-XS and PET-MAD, 2 runs (136 atoms): 843 to 1,128 s each on 16 vCPUs (AMD EPYC).", "r²SCAN relaxation of the stack, in our DFT code, 7 runs (134 to 136 atoms): 24 to 69 s each on one H200.", "r²SCAN single point of a strained bulk crystal, in our DFT code, 2 runs (1 atoms): 97 to 110 s each on 8 vCPUs (AMD EPYC).", "r²SCAN single point, in our DFT code (134 atoms): 7,797 s on 32 vCPUs (Intel Xeon).", "r²SCAN relaxation of the stack, in our DFT code (134 atoms): 33 s on one H100.", "r²SCAN single point, in our DFT code (134 atoms): 121 s on one H100.", "r²SCAN single point, in our DFT code, 3 runs (72 to 136 atoms): 37 to 144 s each on one H200.", "r²SCAN relaxation of one of the parted halves, in our DFT code, 4 runs (64 to 72 atoms): 147 to 390 s each on 16 vCPUs (AMD EPYC, Intel Xeon).", "PBEsol relaxation of a bulk crystal, in our DFT code, 2 runs (1 atoms): 12 to 16 s each on 16 vCPUs (AMD EPYC).", "PBEsol single point, in our DFT code, 2 runs (72 to 136 atoms): 24 to 31 s each on one H200.", "RPBE relaxation of a bulk crystal, in our DFT code, 2 runs (1 atoms): 14 to 18 s each on 16 vCPUs (AMD EPYC, Intel Xeon).", "RPBE single point, in our DFT code, 2 runs (72 to 136 atoms): 16 to 33 s each on one H200.", "r²SCAN single point, in our DFT code, 2 runs (64 atoms): 1,241 to 1,854 s each on 16 vCPUs (Intel Xeon).", "PBEsol single point, in our DFT code (64 atoms): 738 s on 16 vCPUs (Intel Xeon).", "RPBE single point, in our DFT code (64 atoms): 295 s on 16 vCPUs (Intel Xeon).", "PBEsol single point, in our DFT code (134 atoms): 43 s on one H100.", "RPBE single point, in our DFT code (134 atoms): 38 s on one H100.", "PBEsol single point of a strained bulk crystal, in our DFT code (1 atoms): 65 s on 16 vCPUs (Intel Xeon).", "RPBE single point of a strained bulk crystal, in our DFT code (1 atoms): 204 s on 16 vCPUs (Intel Xeon).", "r²SCAN transmission in our DFT code (279 atoms): 147 s on one H100.", "PBEsol transmission in our DFT code (279 atoms): 131 s on one H100.", "LAK transmission in our DFT code (279 atoms): 185 s on one H100.", "r²SCAN transmission in our DFT code (281 atoms): 146 s on one H200."]}